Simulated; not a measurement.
{"formula": "Ca3P2F", "space_group": "C2/c", "property": "band gap", "method": {"name": "HSE06, without phonons or spin–orbit coupling, but for the values that name the coupling", "program": "dft", "known_error": "In our tests on 150 semiconductors to which it gave 1 to 4 eV, HSE06 missed the measured gap by 0.3 eV on average, and was up to about 1 eV too narrow in ionic ones."}, "notes": ["HSE06's band edges were sought on its k-mesh, at points where the ground state's bands lie at or near their edges, and where its own levels pointed to a narrower gap. So a place that symmetry doesn't fix is usually taken from those bands, and is only rough.", "Coordinates of k are in the reciprocal axes of the conventional cell."], "structure": {"cell": {"a": 5.886, "b": 13.598, "c": 13.561, "beta": 100.15}, "sites": [["Ca", "4e", 0, 0.0003, 0.25], ["Ca", "4e", 0, 0.6169, 0.25], ["Ca", "8f", 0.1826, 0.3132, 0.3743], ["Ca", "8f", 0.2417, 0.0844, 0.0149], ["P", "8f", 0.1494, 0.1936, 0.8176], ["P", "8f", 0.2384, 0.107, 0.4253], ["F", "8f", 0.2079, 0.4973, 0.3371]], "relaxed_in": "r²SCAN", "starting_structure": "a calculated one from the Alexandria database"}, "values": {"band_gap_eV": 1.95, "gap_type": "indirect", "valence_top_at": "Γ", "conduction_bottom_at": "near k = (0.5, 0, −0.5)", "least_direct_gap_eV": 2.17, "least_direct_gap_at": "near k = (0.38, 0.18, −0.38)", "band_gap_with_spin_orbit_eV": 1.95}, "ground_state": {"method": "r²SCAN", "program": "dft", "energy_above_hull_meV_per_atom": 73, "band_gap_eV": 1.48, "magnetic_order": "none"}, "notes_on_the_results": {"notes": ["Spin–orbit coupling doesn't change the gap in r²SCAN on this structure, and so is taken not to change HSE06's."]}, "run_times": {"this_property": ["HSE06 single point with band energies (24 atoms, 30 k-points, bands at 6 k-points): 31 s on 32 vCPUs (AMD EPYC).", "r²SCAN+SOC single point with band energies (24 atoms, 24 k-points, with a search for the band edges over many further k-points): 32 s on 16 vCPUs (AMD EPYC).", "Together these used 25 vCPU-minutes.", "Of these, the runs added for a study of the band edges with spin–orbit coupling (methods run: r²SCAN+SOC) used 8.5 vCPU-minutes.", "A calculation may also rest on runs that weren't added for it."]}}